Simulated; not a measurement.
{"formula": "BiTeCl", "space_group": "P6_3mc", "property": "Bader charges", "method": {"name": "r²SCAN+rVV10, with Bader's analysis of the density", "program": "our DFT code", "known_error": "In our tests on over 100 crystals, our DFT code's and VASP's mean charges of an element differed by 0.01 e in the median, and by about 0.3 e at most, in perchlorates, where our DFT code's match a calculation with all the electrons."}, "notes": ["A Bader charge is not an oxidation state: in a salt it's usually smaller, and in an alloy it also counts how the atoms share the space.", "Our own script averages the atoms' charges, and gives any maximum of the density on a bond between two like atoms of a non-metal or metalloid to those atoms.", "The values leave out spin–orbit coupling.", "The remaining notes are on the crystal's structure and ground state.", "Without spin–orbit coupling, the gap in r²SCAN+rVV10 of a compound of Pb, Bi or Po can be far wider than the real one, as it is in PbTe and Bi₂Te₃.", "With spin–orbit coupling a gap in r²SCAN+rVV10 is usually too narrow, so it needn't be nearer the real one than the gap without."], "structure": {"cell": {"a": 4.257, "c": 12.628}, "sites": [["Bi", "2b", "1/3", "2/3", 0], ["Te", "2b", "1/3", "2/3", 0.3619], ["Cl", "2a", 0, 0, 0.1324]], "relaxed_in": "r²SCAN+rVV10", "starting_structure": "a calculated one from the Materials Project"}, "values": {"mean_charges_e": {"Bi": 1.07, "Te": -0.39, "Cl": -0.68}, "mean_basin_volumes_Å3": {"Bi": 25.4, "Te": 41.4, "Cl": 32.0}}, "ground_state": {"method": "r²SCAN+rVV10", "program": "our DFT code", "energy_above_hull_meV_per_atom": 0, "magnetic_order": "none"}, "run_times": {"this_property": ["Our DFT code, r²SCAN+rVV10 single point with Bader charges (6 atoms, 243 k-points): 18 s on 4 vCPUs (AMD EPYC)."]}}